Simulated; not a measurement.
{"formula": "Na5GdMo4O16", "space_group": "I4_1/a", "property": "dielectric response", "method": {"name": "r²SCAN finite displacements for the vibrations and the Born charges, by forces and Berry phases, and HSE06 perturbation theory for the electronic permittivity, at 0 K, in its magnetic order", "program": "dft", "known_error": "In our tests of this method on magnetic insulators in which HSE06 gave a value, most of them with a U, the electronic permittivity was typically 5% from the measured one (12 crystals, whose mean errors reached 10%), and the static one typically 7% (15, many measured at room temperature, whose mean errors reached 21%)."}, "notes": ["Perturbation theory here doesn't take r²SCAN with spin, so the electronic permittivity is HSE06's, on the same structure.", "The indices and the reflectance, at normal incidence, hold well below the gap and above the vibrations, and the polarisability is by Clausius and Mossotti's relation. A single permittivity is a mean over directions, and the single index and the reflectance follow from the mean electronic permittivity. The principal indices are listed lowest first, and the birefringence is their spread.", "Tensors have x along a and y in the plane of a and b, and a Born tensor is that of the atom at its site's listed position, with a row for each direction of the field. An element's sites are numbered in the structure's order.", "The listed frequencies are harmonic, at Γ and transverse, with each degenerate set given once. Stability away from Γ wasn't calculated.", "The remaining notes are on the crystal's structure and ground state.", "In a wide-gap oxide of Ti, V, Nb, Ta, Mo or W, the gap in r²SCAN is typically 0 to 15% below the measured edge of absorption, by our tests.", "r²SCAN can choose the wrong magnetic order, or give one to a crystal that really has none."], "caution": "The crystal's structure or ground state is in some doubt; see the notes after the results.", "values": {"static_permittivity": 7.64, "electronic_permittivity": 3.03, "ionic_permittivity": 4.61, "refractive_index": 1.74, "principal_refractive_indices": [1.736, 1.736, 1.75], "birefringence": 0.014, "reflectance_below_the_gap": 0.073, "electronic_polarisability_Å3_per_formula_unit": 35.8, "static_permittivity_tensor": [[8.06, 0, 0], [0, 8.06, 0], [0, 0, 6.79]], "electronic_permittivity_tensor": [[3.01, 0, 0], [0, 3.01, 0], [0, 0, 3.06]], "born_charges_e": [{"site": "Na1", "mean": 1.21, "tensor": [[1.06, -0.12, 0], [0.12, 1.06, 0], [0, 0, 1.51]]}, {"site": "Na2", "mean": 1.21, "tensor": [[1.36, 0.02, 0.06], [-0.12, 1.15, -0.09], [0.16, -0.13, 1.11]]}, {"site": "Gd", "mean": 4.52, "tensor": [[4.66, 0.25, 0], [-0.25, 4.66, 0], [0, 0, 4.24]]}, {"site": "Mo", "mean": 4.05, "tensor": [[3.55, -0.17, -0.34], [0.21, 4.31, 0.23], [0.15, 0.74, 4.28]]}, {"site": "O1", "mean": -1.49, "tensor": [[-1.97, 0.39, 0.82], [0.38, -0.97, -0.27], [1.0, -0.13, -1.52]]}, {"site": "O2", "mean": -1.87, "tensor": [[-2.32, 0.06, -1.42], [-0.01, -1.06, 0.07], [-1.38, 0.08, -2.23]]}, {"site": "O3", "mean": -1.85, "tensor": [[-0.94, -0.44, -0.32], [-0.5, -3.19, -0.64], [-0.07, -0.5, -1.43]]}, {"site": "O4", "mean": -1.48, "tensor": [[-0.81, 0, -0.22], [-0.03, -1.97, -1.04], [-0.11, -1.07, -1.66]]}], "infrared_active_frequencies_cm-1": [86, 96, 96, 117, 118, 122, 124, 137, 152, 168, 170, 181, 182, 185, 189, 199, 214, 230, 240, 250, 289, 296, 321, 334, 357, 359, 378, 385, 394, 396, 767, 792, 799, 833, 848, 896, 927, 929], "permittivity_that_each_adds": [0.09, 0.16, 0.0, 0.12, 0.01, 0.0, 0.03, 0.01, 1.02, 0.26, 0.02, 0.05, 0.34, 0.14, 0.64, 0.01, 0.07, 0.17, 0.12, 0.08, 0.05, 0.05, 0.17, 0.02, 0.0, 0.02, 0.0, 0.0, 0.06, 0.02, 0.38, 0.24, 0.03, 0.12, 0.05, 0.0, 0.01, 0.02], "other_optical_frequencies_cm-1": [68, 75, 76, 76, 84, 87, 94, 105, 112, 113, 113, 120, 127, 141, 145, 146, 157, 158, 160, 165, 170, 172, 174, 181, 183, 184, 184, 193, 196, 200, 203, 216, 220, 239, 240, 240, 242, 244, 246, 250, 279, 311, 331, 337, 338, 340, 345, 353, 355, 368, 368, 374, 375, 378, 393, 394, 395, 403, 404, 418, 755, 772, 778, 806, 811, 833, 845, 846, 868, 876, 881, 900, 925, 932, 932, 935], "highest_polar_longitudinal_frequency_cm-1": 951}, "structure": {"origin_choice": 2, "cell": {"a": 11.432, "c": 11.368}, "sites": [["Na", "4a", 0, 0.25, 0.125], ["Na", "16f", 0.1215, 0.0459, 0.843], ["Gd", "4b", 0, 0.25, 0.625], ["Mo", "16f", 0.0943, 0.0686, 0.3611], ["O", "16f", 0.0297, 0.3983, 0.2746], ["O", "16f", 0.061, 0.3636, 0.7913], ["O", "16f", 0.0838, 0.4313, 0.562], ["O", "16f", 0.1803, 0.4656, 0.9822]], "relaxed_in": "r²SCAN", "starting_structure": "a calculated one from the Materials Project"}, "ground_state": {"method": "r²SCAN", "program": "dft", "energy_above_hull_meV_per_atom": 0, "magnetic_order": "ferromagnetic", "kind_of_order_is_decided_in_this_method": false}, "notes_on_the_results": {"notes": ["Of the 4.61 that the ions add to the mean permittivity, 1.02 comes from the vibration at 152 cm⁻¹ (kinetic energy 42% O, 26% Gd and 25% Na), 0.64 from that at 189 cm⁻¹ (56% Na and 34% O) and 0.38 from that at 767 cm⁻¹ (78% O and 22% Mo). The lowest vibration that adds 0.1 or more is at 96 cm⁻¹ (41% O, 25% Na, 24% Mo and 10% Gd), and adds 0.16. The polar vibrations' mean frequency, weighted by what each adds and taken over inverse squares, is 186 cm⁻¹. That leaves out those under 96 cm⁻¹, which together add only 0.09.", "The lowest optical vibration's kinetic energy is 36% Mo, 32% O and 26% Gd, and the highest one's 91% O.", "The structure's symmetry forbids piezoelectricity.", "For comparison, the crystal was relaxed again and calculated wholly in PBEsol, with a U of 4.38 eV on Mo. Its volume there is 0.1% smaller. Its gap on the k-mesh is then 3.67 eV. That gives a mean electronic permittivity of 3.36 and a static one of 8.40, with the lowest vibration at 63 cm⁻¹. That relaxation, and any run in PBEsol with phonons or Berry phases, count in this record's times, but not in its values.", "The remaining notes are on the crystal's structure and ground state.", "The magnetic order is undecided, since the lowest states are too close to rank with confidence."]}, "run_times": {"this_property": ["r²SCAN finite-difference Γ-point phonons with their ground state (52 atoms, 16 k-points, spin-polarised): 30 min on 16 vCPUs (Intel Xeon).", "r²SCAN single point with Berry-phase polarisation, 41 runs (52 atoms, 3×3×3 k-mesh, spin-polarised): 33 s to 5.3 min each on 16 vCPUs (Intel Xeon), summing to 63 min.", "HSE06 single point (52 atoms, 4 k-points, spin-polarised): 1.8 min on 16 vCPUs (Intel Xeon).", "HSE06 DFPT permittivity and Born charges with their ground state (52 atoms, 4 k-points, further k-points of its own for the field's response, spin-polarised): 22 min on 32 vCPUs (Intel Xeon).", "PBEsol+U single point, 2 runs (52 atoms, spin-polarised): 9 s (16 k-points) and 22 s (4×4×4 k-mesh) on 16 vCPUs (AMD EPYC).", "PBEsol+U relaxation (52 atoms, 16 k-points, spin-polarised, 5 steps): 23 s on 16 vCPUs (AMD EPYC).", "PBEsol+U single point with band energies, 2 runs (52 atoms, 4×4×4 k-mesh, spin-polarised): 28 s (bands at 28 k-points) and 57 s (bands at 33 k-points) on 16 vCPUs (AMD EPYC).", "PBEsol+U DFPT Γ-point phonons, permittivity and Born charges with their ground state (52 atoms, 16 k-points, further k-points of its own for the field's response, spin-polarised): 8.6 min on 16 vCPUs (Intel Xeon).", "Together these used 40 vCPU-hours."]}}